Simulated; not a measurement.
{"formula": "Ca2BiCrO6", "space_group": "Cmc2_1", "property": "phonon spectrum", "method": {"name": "harmonic phonons by finite displacements in r²SCAN+U", "program": "The DFT code for the forces and phonopy 4.13 for the interpolation, with our own scripts for the force constants and sums", "known_error": "In our tests of r²SCAN on magnetic insulators, mostly with a U, the highest optical frequency at Γ, without any longitudinal shift, was typically 1% from the measured one and at worst 35% (17 crystals), and the entropy, which lacks the spins' part, up to 22% too low (4)."}, "notes": ["The force constants are from frozen waves at 6 distinct wavevectors, on a superlattice that is at least 11 Å across.", "The LO–TO splitting is from Born charges and ε∞ found by perturbation theory with PBEsol+U, on the crystal as relaxed in PBEsol+U, with a U of 2.8 eV on Cr, so the longitudinal modes and the highest frequency are less sure than the rest.", "The optical frequencies at Γ are without the shift of the longitudinal modes.", "The sums over the modes are given whether or not the crystal survives to each temperature, and leave out anharmonicity, thermal expansion and the spins' part.", "An instability between the calculated wavevectors could be missed, as could a weak one to a uniform strain.", "The Debye temperature is that of a Debye spectrum with the same mean frequency, and can lie far from the usual one, which rests on the sound waves.", "The dispersion's lines are in the reciprocal axes of the conventional cell, and run from Γ up to the wave that doubles the primitive cell. A point with * is interpolated, which is least sure for the lowest branches, and can make a real mode imaginary. At ζ = 0 the longitudinal modes have their shift for that direction.", "Wavevectors q are in the reciprocal axes of the conventional cell. After ≡ comes the shortest equivalent one.", "The vibrations are calculated without spin–orbit coupling, which can shift them with such heavy atoms.", "The remaining notes are on the crystal's structure and ground state.", "r²SCAN+U can choose the wrong magnetic order, or give one to a crystal that really has none."], "caution": "The crystal's structure or ground state is in some doubt; see the notes after the results.", "values": {"has_imaginary_modes": false, "highest_frequency_cm-1": 875, "optical_frequencies_at_gamma_cm-1": [70, 82, 104, 107, 114, 124, 125, 131, 140, 141, 148, 154, 159, 160, 175, 177, 178, 194, 203, 213, 219, 231, 239, 251, 261, 270, 273, 288, 290, 311, 317, 320, 330, 330, 335, 339, 348, 354, 364, 378, 380, 392, 405, 443, 462, 473, 494, 529, 565, 727, 759, 770, 780, 815, 823, 845, 849], "highest_longitudinal_frequency_at_gamma_cm-1": 875, "frequencies_at_zone_boundary_cm-1": {"q = (1/2, 1/2, 0)": [48, 52, 64, 66, 80, 90, 99, 113, 115, 128, 134, 141, 141, 149, 154, 164, 169, 172, 172, 186, 200, 212, 217, 226, 234, 237, 249, 254, 266, 276, 284, 298, 312, 323, 323, 325, 334, 341, 347, 355, 362, 372, 384, 394, 396, 413, 441, 466, 477, 497, 536, 569, 748, 760, 773, 804, 820, 821, 841, 860], "q = (1, 0, 0) ≡ (0, 1, 0)": [49, 51, 53, 70, 76, 90, 99, 112, 114, 116, 117, 126, 148, 156, 157, 169, 169, 171, 173, 202, 204, 218, 219, 221, 226, 246, 253, 259, 266, 272, 293, 295, 305, 317, 325, 326, 332, 338, 340, 345, 361, 383, 387, 388, 391, 407, 448, 452, 486, 495, 552, 569, 728, 765, 783, 786, 818, 820, 836, 872], "q = (1, 0, 1/2)": [53, 53, 72, 72, 86, 86, 111, 111, 129, 129, 136, 136, 149, 149, 153, 153, 162, 162, 186, 186, 202, 202, 218, 218, 246, 246, 259, 259, 273, 273, 319, 319, 336, 336, 336, 336, 350, 350, 358, 358, 366, 366, 395, 395, 398, 398, 455, 455, 491, 491, 518, 518, 754, 754, 780, 780, 822, 822, 867, 867], "q = (0, 0, 1/2)": [56, 56, 65, 65, 100, 100, 116, 116, 118, 118, 139, 139, 147, 147, 164, 164, 169, 169, 185, 185, 193, 193, 210, 210, 220, 220, 260, 260, 281, 281, 317, 317, 325, 325, 333, 333, 351, 351, 359, 359, 379, 379, 395, 395, 396, 396, 457, 457, 499, 499, 517, 517, 753, 753, 788, 788, 822, 822, 868, 868], "q = (1/2, 1/2, 1/2)": [61, 61, 68, 68, 101, 101, 114, 114, 127, 127, 131, 131, 142, 142, 160, 160, 169, 169, 188, 188, 198, 198, 214, 214, 230, 230, 260, 260, 276, 276, 320, 320, 325, 325, 341, 341, 358, 358, 362, 362, 374, 374, 387, 387, 395, 395, 454, 454, 497, 497, 517, 517, 747, 747, 790, 790, 822, 822, 866, 866]}, "dispersion_cm-1": {"(ζ, 0, 0)": {"ζ = 0": [0, 0, 0, 70, 82, 104, 107, 114, 124, 127, 131, 140, 141, 148, 159, 160, 169, 175, 178, 182, 193, 203, 213, 219, 239, 240, 251, 261, 273, 275, 288, 294, 311, 317, 329, 330, 330, 335, 339, 354, 364, 378, 380, 389, 405, 415, 443, 473, 491, 494, 529, 565, 759, 770, 780, 790, 815, 823, 845, 849], "ζ = 1/2*": [40, 44, 68, 71, 77, 92, 102, 113, 116, 124, 133, 140, 146, 148, 155, 161, 170, 172, 176, 189, 200, 207, 213, 230, 232, 234, 254, 256, 261, 274, 287, 299, 310, 317, 326, 329, 333, 337, 349, 354, 364, 372, 382, 391, 405, 410, 443, 469, 473, 497, 541, 566, 746, 760, 790, 795, 817, 821, 839, 860], "ζ = 1": [49, 51, 53, 70, 76, 90, 99, 112, 114, 116, 117, 126, 148, 156, 157, 169, 169, 171, 173, 202, 204, 218, 219, 221, 226, 246, 253, 259, 266, 272, 293, 295, 305, 317, 325, 326, 332, 338, 340, 345, 361, 383, 387, 388, 391, 407, 448, 452, 486, 495, 552, 569, 728, 765, 783, 786, 818, 820, 836, 872]}, "(0, ζ, 0)": {"ζ = 0": [0, 0, 0, 70, 82, 104, 109, 114, 124, 125, 140, 140, 141, 153, 154, 159, 160, 177, 178, 193, 200, 203, 213, 220, 231, 239, 255, 267, 270, 273, 288, 290, 311, 317, 320, 330, 332, 335, 339, 348, 354, 378, 380, 382, 392, 417, 450, 462, 486, 494, 529, 577, 727, 759, 780, 795, 820, 823, 849, 858], "ζ = 1/2*": [23, 36, 55, 67, 81, 83, 105, 112, 121, 123, 133, 133, 143, 147, 157, 159, 165, 175, 184, 199, 202, 203, 220, 222, 232, 242, 253, 262, 266, 274, 290, 292, 308, 321, 323, 323, 330, 337, 342, 349, 358, 380, 381, 384, 393, 413, 449, 457, 486, 495, 538, 575, 728, 761, 782, 792, 819, 822, 840, 867], "ζ = 1": [49, 51, 53, 70, 76, 90, 99, 112, 114, 116, 117, 126, 148, 156, 157, 169, 169, 171, 173, 202, 204, 218, 219, 221, 226, 246, 253, 259, 266, 272, 293, 295, 305, 317, 325, 326, 332, 338, 340, 345, 361, 383, 387, 388, 391, 407, 448, 452, 486, 495, 552, 569, 728, 765, 783, 786, 818, 820, 836, 872]}, "(0, 0, ζ)": {"ζ = 0": [0, 0, 0, 70, 90, 104, 107, 114, 125, 128, 131, 141, 142, 148, 154, 160, 161, 175, 177, 178, 194, 203, 219, 220, 231, 239, 251, 261, 270, 287, 290, 291, 311, 320, 322, 330, 330, 339, 348, 354, 364, 378, 380, 392, 405, 443, 450, 462, 473, 494, 529, 565, 727, 770, 780, 800, 815, 824, 845, 875], "ζ = 1/4*": [35, 39, 67, 69, 97, 103, 107, 108, 120, 131, 138, 138, 142, 146, 154, 158, 169, 175, 177, 188, 190, 192, 203, 223, 229, 240, 254, 261, 276, 279, 310, 313, 316, 324, 328, 329, 331, 346, 354, 360, 360, 380, 387, 389, 394, 427, 456, 469, 483, 483, 522, 551, 735, 772, 776, 797, 819, 823, 853, 874], "ζ = 1/2": [56, 56, 65, 65, 100, 100, 116, 116, 118, 118, 139, 139, 147, 147, 164, 164, 169, 169, 185, 185, 193, 193, 210, 210, 220, 220, 260, 260, 281, 281, 317, 317, 325, 325, 333, 333, 351, 351, 359, 359, 379, 379, 395, 395, 396, 396, 457, 457, 499, 499, 517, 517, 753, 753, 788, 788, 822, 822, 868, 868]}}, "density_of_states": {"bin_width_cm-1": 50, "percent_of_modes": [1, 8, 13, 12, 8, 7, 12, 12, 3, 6, 2, 1, 0, 0, 2, 5, 4, 3]}, "mean_frequency_cm-1": 331, "mean_frequency_by_element_cm-1": {"Ca": 208, "Bi": 115, "Cr": 381, "O": 400}, "debye_temperature_of_the_mean_frequency_K": 635, "widest_gap_cm-1": 150, "branch_groups": [{"branches": 50, "range_cm-1": [0, 499], "kinetic_energy_percent": {"O": 56, "Ca": 24, "Bi": 12}}, {"branches": 2, "range_cm-1": [514, 577], "kinetic_energy_percent": {"O": 95}}, {"branches": 4, "range_cm-1": [727, 804], "kinetic_energy_percent": {"O": 72, "Cr": 27}}, {"branches": 2, "range_cm-1": [815, 824], "kinetic_energy_percent": {"O": 99}}, {"branches": 2, "range_cm-1": [836, 875], "kinetic_energy_percent": {"O": 66, "Cr": 34}}], "zero_point_energy_meV_per_atom": 61.6, "vibrational_free_energy_meV_per_atom": {"50 K": 61, "100 K": 59, "200 K": 48, "298 K": 29, "600 K": -67, "1000 K": -250}, "vibrational_entropy_J_per_K_mol_atoms": {"50 K": 1.8, "100 K": 6.2, "200 K": 15.1, "298 K": 22.3, "600 K": 37.5, "1000 K": 49.7}, "isochoric_heat_capacity_J_per_K_mol_atoms": {"50 K": 3.7, "100 K": 9.3, "200 K": 16.3, "298 K": 19.7, "600 K": 23.2, "1000 K": 24.3}, "isochoric_specific_heat_at_298_K_J_per_g_K": 0.451, "mean_on_site_force_constant_N_per_m": {"Ca": 121, "Bi": 247, "Cr": 703, "O": 195}, "rms_displacement_along_one_axis_at_298_K_Å": {"Ca": 0.097, "Bi": 0.082, "Cr": 0.082, "O": 0.103}, "rms_displacement_along_one_axis_at_0_K_Å": {"Ca": 0.05, "Bi": 0.031, "Cr": 0.041, "O": 0.062}, "rms_displacement_by_axis_at_298_K_Å": {"Ca": {"a": 0.093, "b": 0.108, "c": 0.088}, "Bi": {"a": 0.091, "b": 0.078, "c": 0.075}, "Cr": {"a": 0.092, "b": 0.08, "c": 0.072}, "O": {"a": 0.105, "b": 0.107, "c": 0.097}}}, "structure": {"cell": {"a": 8.881, "b": 11.819, "c": 5.537}, "sites": [["Ca", "8b", 0.1955, 0.105, 0], ["Bi", "4a", 0, 0.4088, 0.0163], ["Cr", "4a", 0, 0.1851, 0.4521], ["O", "4a", 0, 0.0508, 0.3339], ["O", "4a", 0, 0.1827, 0.758], ["O", "8b", 0.1519, 0.4951, 0.7538], ["O", "8b", 0.1526, 0.2484, 0.3246]], "relaxed_in": "r²SCAN+U (U = 1 eV on Cr)", "starting_structure": "a calculated one from the Open Quantum Materials Database"}, "ground_state": {"method": "r²SCAN+U", "program": "dft", "energy_above_hull_meV_per_atom": 0, "magnetic_order": "ferromagnetic", "kind_of_order_is_decided_in_this_method": false}, "notes_on_the_results": {"notes": ["The zone's boundary is listed only where a wave doubles the cell. The softest mode there has 83% of its kinetic energy on Bi, and moves the atoms mostly along c. Bi moves furthest.", "The forces are those of its calculated ferromagnetic order at 0 K.", "The remaining notes are on the crystal's structure and ground state.", "The magnetic order is undecided, since the lowest states are too close to rank with confidence.", "The gap depends on the order: in r²SCAN+U and on the same k-points, another state, with opposed spins and no net moment, has a gap that is 0.06 eV wider.", "In our tests on oxides of tetravalent or pentavalent Cr, so narrow a gap in r²SCAN with a U was typically a quarter of HSE06's. So it may be several times too narrow, though the only one that we could set against measurement was too wide."]}, "run_times": {"this_property": ["r²SCAN+U single point, 146 runs (spin-polarised): from 45 s (20 atoms, 192 k-points) to 7.7 min (40 atoms, 96 k-points) on 16 vCPUs, summing to 8.3 h.", "PBEsol+U single point, 4 runs (20 atoms, spin-polarised): from 17 s (24 k-points, light settings) to 30 s (36 k-points) on 4 vCPUs (Intel Xeon), summing to 84 s.", "PBEsol+U single point, 2 runs (20 atoms, spin-polarised): 29 s (175 k-points) and 33 s (192 k-points) on 16 vCPUs (Intel Xeon).", "PBEsol+U search for the lowest filling of the orbitals, 2 runs (20 atoms, 8 k-points, spin-polarised, light settings): 13 s to 1.9 min each on 4 vCPUs (Intel Xeon).", "PBEsol+U relaxation (20 atoms, 72 k-points, spin-polarised, 7 steps): 37 s on 16 vCPUs (Intel Xeon).", "PBEsol+U single point with band energies, 2 runs (20 atoms, 175 k-points, spin-polarised): 45 s (bands at 4 k-points) and 58 s (bands at 97 k-points) on 16 vCPUs.", "PBEsol+U DFPT permittivity and Born charges with their ground state (20 atoms, 175 k-points, further k-points of its own for the field's response, spin-polarised): 3.7 min on 16 vCPUs (Intel Xeon).", "phonopy, phonon spectrum and thermal properties from given force constants (20 atoms): 4 s on 4 vCPUs (AMD EPYC).", "phonopy, phonon density of states from given force constants (20 atoms): 2 s on 4 vCPUs (AMD EPYC).", "phonopy, phonon dispersion from given force constants (20 atoms): 2 s on 4 vCPUs (AMD EPYC).", "Together these used 134 vCPU-hours."]}}